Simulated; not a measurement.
{"formula": "La2RuAu", "space_group": "P2/m", "property": "Mössbauer parameters", "of": {"nucleus": "197Au"}, "method": {"name": "r²SCAN", "program": "dft", "known_error": "Those of linear gold(I) were 11 to 38% too small, and those of square-planar gold(III) up to 1.9 mm/s off, most of all where the measured one is near zero."}, "notes": ["Spin–orbit coupling is left out, which can move the gradients at and beside Au. In our tests it moved some heavy elements' by next to nothing, and Bi's in Bi₂Se₃ by over half.", "The line was fitted to shifts from −1.47 to +2.45 mm/s, so one outside that range may be further off."], "caution": "The crystal's structure or ground state is in some doubt; see the notes after the results.", "structure": {"cell": {"a": 3.51, "b": 3.787, "c": 7.583, "beta": 98.97}, "sites": [["La", "2m", 0.4097, 0, 0.2287], ["Ru", "1b", 0, 0.5, 0], ["Au", "1f", 0, 0.5, 0.5]], "relaxed_in": "r²SCAN", "starting_structure": "a calculated one from the Alexandria database"}, "values": {"sites": {"Au": {"isomer_shift_mm_per_s": null, "quadrupole_splitting_mm_per_s": 0.4, "Vzz_1e21_V_per_m2": 3.44, "asymmetry": 0.79, "Vzz_axis": "at 36° to its shortest bond (to La)"}}}, "ground_state": {"method": "r²SCAN", "program": "dft", "energy_above_hull_meV_per_atom": 62, "magnetic_order": "none"}, "notes_on_the_results": {"notes": ["The parameters are for atoms at rest. Velocities are for the γ ray of 77.3 keV. The splitting has the sign of eQVzz, for the ground level's tabulated quadrupole moment Q of +547 mb (Stone, IAEA, INDC(NDS)-0833, 2021).", "At Au the isomer shift comes out as +7.23 mm/s.", "By Löwdin's projections in the DFT code, Au's d orbitals hold 9.64 electrons, and dxy + dx²−y² − (dxz + dyz)/2 − dz² is 0.00, with z along the axis of Vzz. These counts move charge from anions to cations, so they compare only between sites with like neighbours, and to about 0.03 electron. A positive imbalance makes Vzz more positive, but uneven p orbitals, which aren't counted, often outweigh it.", "The isomer shift is against a source in Pt, from the density at the nucleus by a straight line that is fitted to the measured shifts of 12 sites. It misses those by nearly a fifth of their range, so the shift isn't given as a value.", "The remaining notes are on the crystal's structure and ground state.", "Another structure of this formula, one from OQMD in space group Amm2, lies 59 meV per atom below the crystal."]}, "run_times": {"this_property": ["r²SCAN single point with electric field gradients (4 atoms, 10,450 k-points): 2.5 min on 16 vCPUs (Intel Xeon).", "r²SCAN single point with electric field gradients on a coarser k-mesh as a check (4 atoms, 4,032 k-points): 2.3 min on 4 vCPUs (Intel Xeon).", "r²SCAN single point (4 atoms, 2,100 k-points): 29 s on 16 vCPUs (Intel Xeon).", "Together these used 56 vCPU-minutes."]}}